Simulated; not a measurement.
{"material": "Os(0001) on B-ended VB₂(0001) (aluminium diboride structure)", "family": "metal films on borides", "design": {"metal": "Os(0001)", "substrate": "VB2(0001):B"}, "interface": "Os(0001) on B-ended VB₂(0001) (aluminium diboride structure)", "metal_structure": "hcp", "model": "A clean film on a clean face, at 0 K. It is strained to a common cell with at least six of its atoms to a layer, and never to a smaller one or a multiple of that, even where the two lattices match, so it usually meets the face at many different sites. The work of adhesion is the work to part them, or twice the metal's surface energy if that is less. The contact angle follows from it by the Young–Dupré equation.", "method": "r²SCAN+rVV10 with PAW at 450 eV, in the DFT code. The learned potential PET-MAD searched for the face's reconstruction and the film's placing, and DFT relaxed the lowest that it found, with the ceramic's lower half held and the film's outer layers rigid. There is no dipole correction. Each material's crystal and surface energy, and an insulator's band edges, were calculated once beforehand, and aren't among this design's timed runs.", "check_against_measurements": {"summary": "The work of adhesion was compared with published wetting, mostly read at second hand (Samsonov 1973, Passerone 2006 and 2007, and others). Nearly all is of liquid drops, whose works were divided by 0.78, the median ratio of the liquids' measured tensions to the calculated surface energies. On 18 pairs, changes were 1.21 J/m² off, against 1.36 for predicting none. All 18 were calculated to wet fully, though 13 were measured at over 90°, perhaps on oxidised faces. Each value is then twice the metal's surface energy, whatever the substrate. With one disputed pair, Cu on TiB₂, the method is no better than predicting no change. The height is unchecked. Those pairs are all on TiB₂, ZrB₂ and HfB₂, so the other borides are unchecked, as are films of Sb, Bi and compounds.", "properties": {"work of adhesion": {"bar": "missed, with an error in a change of 1.21 J/m² where at most 0.45 was allowed, and 55% of signs right where 80% were needed", "least_change_taken_as_resolved": "1.3 J/m²"}}}, "known_limit": "The work to part is the strained film's, while the metal's surface energy is the unstrained one. The contact angle, the cap on the work of adhesion and any interface energy therefore mix the two, and may be biased where the strain changes the film's area by over 5%, as it does in this cell. The size of that bias wasn't calculated.", "work_of_adhesion_J_per_m2": 4.56, "work_to_part_J_per_m2": 4.56, "work_to_part_before_sides_relax_J_per_m2": 5.19, "work_to_part_by_PET_MAD_J_per_m2": 3.72, "given_back_as_sides_relax_J_per_m2": {"film": 0.5, "ceramic": 0.13}, "contact_angle_degrees": 75, "metal_surface_energy_J_per_m2": 3.64, "ceramic_surface_energy_mean_of_both_faces_J_per_m2": 3.79, "first_layer_above_highest_ceramic_atom_angstrom": 1.96, "first_layer_to_nearest_ceramic_atom": {"Os–B": {"least_angstrom": 2.16, "mean_angstrom": 2.26, "film_atoms": 9, "film_atoms_near_the_least": 9, "near_means_within_angstrom": 0.35}, "Os–V": {"least_angstrom": 3.06, "mean_angstrom": 3.76, "film_atoms": 9, "film_atoms_near_the_least": 1, "near_means_within_angstrom": 0.35}}, "in_the_top_angstrom_of_a_cell_of_the_bare_face": "2 B", "area_angstrom2": 54.0, "film_principal_strains": [-0.0363, -0.0363], "angle_as_laid_between_film_shortest_in_plane_bond_and_face_shortest_repeat_degrees": 19.1, "k_mesh": [4, 4, 1], "structure_relaxed_by_PET_MAD": {"cell_angstrom": [[-7.459, 2.584, 0.0], [-5.967, -5.167, 0.0], [0.0, 0.0, 27.046]], "elements": ["B", "B", "B", "B", "B", "B", "B", "B", "B", "B", "B", "B", "B", "B", "V", "V", "V", "V", "V", "V", "V", "B", "B", "B", "B", "B", "B", "B", "B", "B", "B", "B", "B", "B", "B", "V", "V", "V", "V", "V", "V", "V", "B", "B", "B", "B", "B", "B", "B", "B", "B", "B", "B", "B", "B", "B", "V", "V", "V", "V", "V", "V", "V", "Os", "Os", "Os", "Os", "Os", "Os", "Os", "Os", "Os", "Os", "Os", "Os", "Os", "Os", "Os", "Os", "Os", "Os", "Os", "Os", "Os", "Os", "Os", "Os", "Os", "Os", "Os", "Os", "Os", "Os", "Os", "Os", "Os", "Os", "Os", "Os"], "positions_angstrom": [[-4.442, 0.891, 12.889], [-8.978, -1.712, 12.96], [-7.458, -4.309, 12.754], [-5.954, -1.768, 12.885], [-11.908, -1.705, 12.965], [-2.978, -1.757, 12.963], [-7.502, 0.871, 12.889], [-8.914, -3.456, 12.984], [-7.487, -0.894, 12.882], [-5.992, -3.469, 12.975], [-4.433, -0.874, 12.884], [-10.441, -0.864, 12.759], [-1.5, -0.83, 12.977], [-5.977, 1.761, 12.885], [-10.463, -2.581, 11.361], [-8.943, -0.019, 11.361], [-7.438, -2.586, 11.36], [-5.967, -0.001, 11.361], [-4.463, -2.566, 11.359], [-2.993, 0.018, 11.361], [-7.47, 2.568, 11.363], [-4.48, 0.864, 9.864], [-8.95, -1.722, 9.871], [-7.459, -4.306, 9.856], [-5.963, -1.72, 9.864], [-11.934, -1.722, 9.872], [-2.984, -1.721, 9.871], [-7.459, 0.857, 9.865], [-8.951, -3.444, 9.873], [-7.455, -0.863, 9.864], [-5.966, -3.445, 9.872], [-4.475, -0.856, 9.864], [-10.442, -0.861, 9.855], [-1.492, -0.861, 9.873], [-5.971, 1.72, 9.864], [-10.442, -2.584, 8.37], [-8.95, -0.0, 8.37], [-7.459, -2.584, 8.37], [-5.967, 0.0, 8.37], [-4.475, -2.584, 8.37], [-2.983, 0.0, 8.37], [0.0, 0.0, 8.37], [-4.477, 0.862, 6.822], [-8.952, -1.722, 6.822], [-7.46, -4.306, 6.822], [-5.968, -1.722, 6.822], [-11.935, -1.722, 6.822], [-2.985, -1.722, 6.822], [-7.46, 0.862, 6.822], [-8.952, -3.444, 6.821], [-7.46, -0.861, 6.821], [-5.968, -3.444, 6.821], [-4.476, -0.861, 6.821], [-10.443, -0.861, 6.821], [-1.493, -0.861, 6.821], [-5.968, 1.723, 6.821], [-10.444, -2.583, 5.5], [-8.952, 0.001, 5.5], [-7.461, -2.583, 5.5], [-5.969, 0.001, 5.5], [-4.477, -2.583, 5.5], [-2.985, 0.001, 5.5], [-5.969, -5.167, 5.5], [-14.919, -1.728, 14.891], [-12.968, 0.007, 15.036], [-16.936, -3.489, 15.035], [-12.389, -2.594, 15.036], [-10.445, -0.869, 14.899], [-14.394, -4.287, 15.037], [-17.402, -0.908, 15.04], [-15.438, 0.895, 15.033], [-19.395, -2.589, 14.297], [-15.415, -3.156, 17.17], [-13.439, -1.44, 17.169], [-11.438, 0.279, 17.158], [-12.921, -4.037, 17.182], [-10.943, -2.3, 17.16], [-8.957, -0.581, 17.158], [-17.922, -2.308, 17.182], [-15.911, -0.587, 17.169], [-13.923, 1.16, 17.181], [-14.922, -1.729, 19.391], [-12.933, -0.006, 19.391], [-16.911, -3.451, 19.391], [-12.436, -2.59, 19.391], [-10.447, -0.867, 19.391], [-14.425, -4.312, 19.391], [-17.408, -0.867, 19.391], [-15.419, 0.855, 19.391], [-19.397, -2.59, 19.391], [-15.419, -3.164, 21.546], [-13.43, -1.442, 21.546], [-11.441, 0.281, 21.546], [-12.933, -4.025, 21.546], [-10.944, -2.303, 21.546], [-8.955, -0.58, 21.546], [-17.905, -2.303, 21.546], [-15.916, -0.58, 21.546], [-13.927, 1.142, 21.546]]}, "structure_relaxed_by_DFT": {"cell_angstrom": [[-7.459, 2.584, 0.0], [-5.967, -5.167, 0.0], [0.0, 0.0, 27.046]], "elements": ["B", "B", "B", "B", "B", "B", "B", "B", "B", "B", "B", "B", "B", "B", "V", "V", "V", "V", "V", "V", "V", "B", "B", "B", "B", "B", "B", "B", "B", "B", "B", "B", "B", "B", "B", "V", "V", "V", "V", "V", "V", "V", "B", "B", "B", "B", "B", "B", "B", "B", "B", "B", "B", "B", "B", "B", "V", "V", "V", "V", "V", "V", "V", "Os", "Os", "Os", "Os", "Os", "Os", "Os", "Os", "Os", "Os", "Os", "Os", "Os", "Os", "Os", "Os", "Os", "Os", "Os", "Os", "Os", "Os", "Os", "Os", "Os", "Os", "Os", "Os", "Os", "Os", "Os", "Os", "Os", "Os", "Os", "Os"], "positions_angstrom": [[-4.447, 0.882, 12.903], [-8.98, -1.718, 12.962], [-7.459, -4.306, 12.752], [-5.963, -1.756, 12.903], [-11.916, -1.699, 12.966], [-2.973, -1.75, 12.964], [-7.49, 0.875, 12.904], [-8.92, -3.452, 12.971], [-7.486, -0.881, 12.902], [-5.989, -3.467, 12.969], [-4.444, -0.875, 12.901], [-10.442, -0.861, 12.756], [-1.5, -0.832, 12.969], [-5.97, 1.757, 12.902], [-10.474, -2.592, 11.359], [-8.927, -0.024, 11.36], [-7.427, -2.577, 11.359], [-5.967, 0.001, 11.356], [-4.466, -2.552, 11.359], [-3.005, 0.024, 11.359], [-7.469, 2.553, 11.359], [-4.48, 0.862, 9.861], [-8.949, -1.722, 9.875], [-7.458, -4.306, 9.859], [-5.964, -1.719, 9.862], [-11.934, -1.724, 9.876], [-2.985, -1.722, 9.876], [-7.457, 0.857, 9.861], [-8.952, -3.446, 9.874], [-7.454, -0.862, 9.862], [-5.967, -3.444, 9.874], [-4.477, -0.856, 9.862], [-10.442, -0.861, 9.86], [-1.49, -0.862, 9.874], [-5.97, 1.718, 9.862], [-10.442, -2.584, 8.37], [-8.95, 0.0, 8.37], [-7.459, -2.584, 8.37], [-5.967, 0.0, 8.37], [-4.475, -2.584, 8.37], [-2.983, 0.0, 8.37], [0.0, 0.0, 8.37], [-4.477, 0.862, 6.822], [-8.952, -1.722, 6.822], [-7.46, -4.306, 6.822], [-5.968, -1.722, 6.822], [-11.935, -1.722, 6.822], [-2.985, -1.722, 6.822], [-7.46, 0.862, 6.822], [-8.952, -3.444, 6.821], [-7.46, -0.861, 6.821], [-5.968, -3.444, 6.821], [-4.476, -0.861, 6.821], [-10.443, -0.861, 6.821], [-1.493, -0.861, 6.821], [-5.968, 1.723, 6.821], [-10.444, -2.583, 5.5], [-8.952, 0.001, 5.5], [-7.461, -2.583, 5.5], [-5.969, 0.001, 5.5], [-4.477, -2.583, 5.5], [-2.985, 0.001, 5.5], [-5.969, -5.167, 5.5], [-14.919, -1.725, 14.913], [-12.965, -0.008, 15.022], [-16.917, -3.491, 15.026], [-12.391, -2.572, 15.026], [-10.444, -0.863, 14.922], [-14.411, -4.278, 15.022], [-17.384, -0.89, 15.023], [-15.45, 0.888, 15.026], [-19.393, -2.586, 14.416], [-15.418, -3.164, 17.163], [-13.427, -1.438, 17.164], [-11.443, 0.293, 17.173], [-12.927, -4.032, 17.163], [-10.949, -2.307, 17.174], [-8.944, -0.579, 17.174], [-17.914, -2.298, 17.167], [-15.916, -0.576, 17.163], [-13.919, 1.153, 17.164], [-14.921, -1.726, 19.344], [-12.932, -0.004, 19.344], [-16.91, -3.449, 19.344], [-12.435, -2.588, 19.344], [-10.446, -0.865, 19.344], [-14.424, -4.31, 19.344], [-17.407, -0.865, 19.344], [-15.418, 0.858, 19.344], [-19.396, -2.588, 19.344], [-15.418, -3.162, 21.5], [-13.429, -1.439, 21.5], [-11.44, 0.283, 21.5], [-12.932, -4.023, 21.5], [-10.943, -2.3, 21.5], [-8.954, -0.578, 21.5], [-17.904, -2.3, 21.5], [-15.915, -0.578, 21.5], [-13.926, 1.144, 21.5]]}, "run_times": ["search of a film's placings with PET-MAD (99 atoms): 52 s on 16 vCPUs (AMD EPYC).", "r²SCAN+rVV10 relaxation of a slab, 5 runs (36 to 99 atoms): 29 to 253 s each on 16 vCPUs (AMD EPYC, Intel Xeon)."]}